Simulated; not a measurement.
{"film": "amorphous In–Zn oxide (In:Zn = 1:1)", "defect": "an oxygen vacancy", "method": "Plane-wave PAW DFT in VASP 6.6.1, with the potentials In_d, Ga_d_GW, Zn, O and H, at 450 eV, in a periodic amorphous cell of about 72 metal atoms, made self-consistent at the one k-point (¼, ¼, ¼). Each run begins with a rough one in PBEsol, which in a charged cell gives a BRMIX warning, as it starts from neutral atoms. Every run is a single point at a structure that r²SCAN relaxed in our DFT code, in a cell that a learned potential had quenched. A defect's structure is a minimum from a search about one site. It needn't be the lowest there, nor its charge the stable one. The cell has one defect for about 100 O, and a uniform background cancels any charge. Its O are matched to the perfect film's by the least movement, which also names any vacant site, and a distance from the defect is from the nearest of that site and its H. r²SCAN and LAK are meta-GGAs, and HSE06 is a screened hybrid. A quadrupole coupling, as NMR sees it, is C_Q = eQV_zz/h, where V_zz is the largest principal value in size of the electric field gradient at the nucleus, with the atoms at rest and no spin. η is that tensor's asymmetry, from 0 to 1, and near 1 the sign of C_Q means little. Q is 2.85783 for ²H, −25.58 for ¹⁷O, 772 for ¹¹⁵In, 107 for ⁷¹Ga and 122 for ⁶⁷Zn, in mb (Pyykkö, Mol. Phys. 116, 1328, 2018), the last good to 8%. The cores are frozen, so their polarisation is left out. The atoms described are any H, any hydroxyl's O, the nearest metal to any H on metal and, where electrons are trapped, the nearby metal or pair of metals whose spheres gain most s electrons in r²SCAN. Beside an H, those must also match the metals that hold the electrons in our DFT code. If that leaves no O or no metal, the most changed one is added, which is that within 4 Å whose 1s level the defect moves most, up or down. In, Ga and Zn count as bonded to O within 2.65, 2.35 and 2.5 Å, and to H within 2.45, 2.2 and 2.25, and H to O within 1.3.", "film's_making": "The film is modelled by 7 cubic, periodic and stoichiometric cells of 162 atoms, with no surface and no hydrogen of their own. A learned potential cooled each from a melt, at 10 K/ps from 1,900 to 700 K, at no pressure. 5 more of this film's cells were dropped for beginning to crystallise. r²SCAN relaxed the cells to zero pressure, though a cube keeps a shear stress of about 1 GPa, and aged them: it put a vacancy (neutral, and +2) or a proton at each O, or a hydride beside each metal atom, relaxed, undid that and relaxed again, and kept any form that was over 0.04 eV lower with no O–O or metal–metal bond. A wider search can still find lower ones. A sputtered or ALD film isn't made so, and its structure may differ.", "known_errors": "Against PySCF's r²SCAN with all electrons in 11 small molecules, the gradients at In, Ga and Zn were on average 10 to 12% too small with the usual potentials, and 2 to 4% with semicore ones, which free the next s and p shells. With either they were about 4% too small at O, and 3% too large at H. In four cells of amorphous InGaZnO₄, semicore potentials raised In's by 10%, Ga's by 9% and Zn's by 4%. No value here is corrected for that. In five defects' cells with the usual potentials, a cutoff of 600 eV or four k-points moved an element's in r²SCAN by under 1% on average. No larger cell was tried, and no second code has repeated a film.", "lab_check": "Against seven measured couplings of Zn, Ga and O in crystalline oxides and hydroxides, r²SCAN's median miss was 20%, which misses our bar of 15%, LAK's 20% and HSE06's 18%. r²SCAN's were 20 to 26% too small at three Ga, 43% at the one Zn, and up to 17% too large at three O. With semicore potentials, which we tried afterwards, its median miss was 18%. We found none at In or H, or in a film.", "series": "Quadrupole couplings: oxygen vacancies in amorphous In–Zn oxide (In:Zn = 1:1)", "cell": {"name": "cell 6, site 116", "atoms_with_no_defect": "In36 Zn36 O90", "side_Å": 12.78, "film's_density_g/cm³": 6.32}, "charge": "+2", "metals_about_the_vacant_site_in_the_perfect_film": "In2Zn2", "atoms_within_4_Å_of_the_defect_or_described_below,_by_their_numbers_in_this_cell,_xyz_in_Å": "the vacant site: 0.00 0.00 0.00; O 77: -1.91 0.22 -1.47; In 14: -2.28 0.76 0.45; O 87: 0.98 2.21 0.91; In 20: 0.87 -2.31 1.02; Zn 64: -0.31 1.04 -2.45; Zn 48: 2.31 1.34 -0.31; Zn 44: 0.37 1.12 2.47; O 110: 0.57 -0.94 2.54; O 81: -0.88 -2.66 -0.18; O 151: 1.74 0.83 -2.15; Zn 47: -1.52 -1.80 -1.80; O 150: -1.58 1.07 2.29; O 116: 2.06 -2.10 -0.69; O 141: -0.21 -1.03 -2.97; O 124: 3.14 0.10 1.01; O 117: -0.23 2.94 -1.84; In 26: 1.86 -1.23 -2.76; O 91: -3.32 -0.99 0.95; In 10: -0.20 3.88 0.12; Zn 71: 3.78 -1.28 -0.25", "about_this_form": ["A wider search in r²SCAN has since found a lower form at this site and charge."], "nuclei": [{"nucleus": "¹⁷O of atom 77", "is": "the most changed O within 4 Å", "neighbours_(and_how_many_O_each_metal_has)": "Zn at 1.93 Å (4 O), In at 2.03 Å (4 O), Zn at 2.05 Å (5 O), Zn at 2.08 Å (4 O)", "from_the_defect_Å": 2.42, "in_the_perfect_film": "Zn at 1.86 Å (4 O), Zn at 2.00 Å (4 O), Zn at 2.02 Å (5 O), In at 2.09 Å (5 O)", "moved_from_there_Å": 0.26, "in_the_perfect_film_in_r²SCAN": {"C_Q_MHz": 1.36, "η": 0.51}, "C_Q_MHz": {"r²SCAN": 2.42, "LAK": 2.31, "HSE06": 2.55}, "η": {"r²SCAN": 0.8, "LAK": 0.88, "HSE06": 0.79}}, {"nucleus": "¹¹⁵In of atom 14", "is": "the most changed metal within 4 Å", "neighbours": "O at 1.99, 2.03, 2.10 and 2.12 Å; nearest metal Zn at 2.88 Å", "from_the_defect_Å": 2.44, "in_the_perfect_film": "O at 2.05, 2.09, 2.12, 2.15 and 2.27 Å; nearest metal Zn at 2.92 Å", "moved_from_there_Å": 0.32, "in_the_perfect_film_in_r²SCAN": {"C_Q_MHz": -301, "η": 0.7}, "C_Q_MHz": {"r²SCAN": -373, "LAK": -368, "HSE06": -403}, "η": {"r²SCAN": 0.45, "LAK": 0.44, "HSE06": 0.42}}], "other_atoms_within_4_Å": {"columns": "the atom (and its neighbours), its distance from the defect in Å, C_Q in MHz in the perfect film in r²SCAN, the same here in r²SCAN, LAK and HSE06, and η here in r²SCAN", "rows": ["O 87 (InZn3) 2.58 -2.11 1.69 1.55 1.82 0.61", "In 20 (5 O) 2.67 132 -214 -212 -227 0.41", "Zn 64 (5 O) 2.68 24.5 18.7 19.2 18.7 0.66", "Zn 48 (4 O) 2.69 19.1 24.7 25.3 24.9 0.35", "Zn 44 (4 O) 2.74 25.1 24.6 25.1 25.1 0.53", "O 110 (In3Zn) 2.76 -3.11 -3.73 -3.51 -3.92 0.53", "O 81 (In2Zn2) 2.81 -1.53 -2.44 -2.22 -2.59 0.10", "O 151 (In2Zn2) 2.89 3.42 -2.09 -2.10 -2.17 0.95", "Zn 47 (4 O) 2.97 17.5 23.0 23.5 23.5 0.04", "O 150 (InZn2) 2.98 -2.08 -3.93 -3.70 -4.17 0.88", "O 116 (In2Zn2) 3.02 -1.49 -2.07 -1.90 -2.28 0.68", "O 141 (In2Zn2) 3.15 -2.08 -2.41 -2.33 -2.55 0.60", "O 124 (In2Zn2) 3.30 1.71 -1.68 -1.60 -1.77 0.51", "O 117 (InZn3) 3.48 3.17 3.35 3.22 3.46 0.92", "In 26 (6 O) 3.55 -151 -206 -203 -218 0.63", "O 91 (In3Zn) 3.59 1.31 0.97 0.79 1.15 0.49", "In 10 (5 O) 3.88 333 291 287 309 0.44", "Zn 71 (4 O) 4.00 21.0 20.1 20.5 20.3 0.78"]}, "run_times": ["r²SCAN ground state, with core levels and field gradients, in VASP, 2 runs (161 to 162 atoms): 432 to 517 s each on 16 vCPUs (Intel Xeon).", "LAK ground state, with core levels and field gradients, in VASP (161 atoms): 1,182 s on 16 vCPUs (AMD EPYC).", "HSE06 ground state, with core levels and field gradients, in VASP (161 atoms): 2,458 s on 16 vCPUs (AMD EPYC)."]}